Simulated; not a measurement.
{"formula": "Y3AsO6", "space_group": "Cmc2_1", "property": "spin–orbit splittings at the band edges", "method": {"name": "r²SCAN with spin–orbit coupling", "program": "dft", "known_error": "In our tests on 11 semiconductors with no atom heavier than tellurium, r²SCAN's split-off energies were typically 5% under the measured ones (in Carrier and Wei, arXiv:cond-mat/0403409), while its gaps are usually too narrow, and its spin splittings have had only one test against measurement (Sakano et al., arXiv:1205.3005)."}, "notes": ["The bands, and so the gap, were made self-consistent with spin–orbit coupling, with no atom moved.", "Coordinates of k are in the reciprocal axes of the conventional cell.", "The remaining notes are on the crystal's structure and ground state.", "The gap in r²SCAN is typically 20 to 30% too narrow, by our tests."], "structure": {"cell": {"a": 8.775, "b": 11.015, "c": 5.864}, "sites": [["Y", "4a", 0, 0.0973, 0], ["Y", "8b", 0.1952, 0.3924, 0.0406], ["As", "4a", 0, 0.3243, 0.5922], ["O", "4a", 0, 0.279, 0.1281], ["O", "4a", 0, 0.4611, 0.7704], ["O", "8b", 0.1536, 0.2447, 0.7266], ["O", "8b", 0.1637, 0.0133, 0.2692]], "relaxed_in": "r²SCAN", "starting_structure": "a calculated one from the Alexandria database"}, "values": {"r²SCAN_gap_without_the_coupling_eV": 3.24, "r²SCAN_gap_with_the_coupling_eV": 3.24, "valence_top_at": "near k = (0, 1, 0.38)", "conduction_bottom_at": "Γ", "valence_spin_splitting_meV": 0, "conduction_spin_splitting_meV": 0, "conduction_spin_splitting_coefficient_α_eV_Å": "under 0.05"}, "ground_state": {"method": "r²SCAN", "program": "dft", "energy_above_hull_meV_per_atom": 72, "magnetic_order": "none"}, "notes_on_the_results": {"notes": ["Without the coupling, neither edge is a threefold level that lies clear of the other bands, so no split-off energy is given.", "Spins at the valence edge: the band's two branches lie within 1 meV of each other. The edge lies 0.134 Å⁻¹ from the zone-boundary point k = (0, 1, 0.5), where time reversal makes them meet, and 79 meV higher than the band there. That is more than the splitting, so the edge has been moved by something else, and no linear coefficient describes it.", "Spins at the conduction edge: the band's two branches lie within 1 meV of each other. Near Γ they have no splitting that is linear in k, or one with a coefficient under 0.05 eV Å. The fit gives about 0.047, which is too small to be resolved here."]}, "run_times": {"this_property": ["r²SCAN+SOC single point with band energies (20 atoms, 36 k-points, with a search for the band edges over many further k-points): 57 s on 16 vCPUs (AMD EPYC)."]}}